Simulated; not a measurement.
{"title": "GeH₄(g) + Cl* → GeH₃* + HCl(g), at a surface Si atom on Cl-covered Si(111)", "sort": "exchange with a surface group", "process": "epitaxy on Si from the vapour, or its doping, pretreatment or contamination", "equation": "GeH₄(g) + Cl* → GeH₃* + HCl(g)", "surface": "Cl-covered Si(111): unreconstructed. Each dangling bond bears Cl. The site is a surface Si atom. In the equation, * marks a group on the surface.", "molecules": ["germane"], "series": [{"series": "exchange with a surface group, as the reaction changes (crystal: Si; face: (111); cover of the other sites: Cl; at a surface Si atom)", "what_changes": "the reaction", "here": "GeH₄(g) + Cl* → GeH₃* + HCl(g)"}, {"series": "exchange with a surface group, as the face changes (reaction: GeH₄(g) + Cl* → GeH₃* + HCl(g); crystal: Si; cover of the other sites: Cl)", "what_changes": "the face", "here": "(111), at a surface Si atom"}, {"series": "exchange with a surface group, as the crystal changes (reaction: GeH₄(g) + Cl* → GeH₃* + HCl(g); face: (111); cover of the other sites: Cl)", "what_changes": "the crystal", "here": "Si, at a surface Si atom"}], "method": {"slab": "The slab has 8 atomic layers, and was built at the bulk's r²SCAN+rVV10 lattice constants. Its lowest two layers are held, as is the underside's ending of H. The top's reconstruction and cover were chosen, and weren't tested against others. For this record DFT relaxed all but the 27 held atoms of the slab's 90 (Si₇₂H₉Cl₉), in a periodic cell of 11.53 by 11.53 Å at 120° (1.15 nm²) that is 30 Å high. Any DFT that went into making the slab beforehand, as for its lattice constants, was done in our DFT code, another plane-wave PAW code.", "dft": "Plane-wave PAW DFT in VASP 6.6.1, with a cutoff of 500 eV, a 2×2 mesh of k-points shifted from Γ by 0.5 and 0.5 of a step, Gaussian smearing of 0.02 eV and a dipole correction. Each gas is one molecule in a box, at the same cutoff. The PAW datasets are VASP's Cl_h, Ge_d, H_GW and Si, whose projectors are applied in real space on slabs. Structures were converged on r²SCAN+rVV10's own forces, to 0.03 eV/Å unless a doubt says otherwise, by our optimiser, in which a learned potential only chooses the next point. Each energy is then a single point from a fresh start, with its total moment held at a whole number. Where a closed shell on a slab had orbitals that polarise easily, or a narrow gap, a start with opposed moments was tried too, and a triplet if that won, if the gap was narrow or, in r²SCAN+rVV10, if one atom had filled and empty levels close together. A molecule with a small gap was tried at other total moments. Other methods began from r²SCAN+rVV10's moments, and on a slab kept an open shell's total. The lowest state is given, and that search can miss a lower one. The values in HSE06-D3(BJ), rev-vdW-DF2 and RPBE are such single points on r²SCAN+rVV10's structures, and not those methods' own minima or saddles. RPBE has no dispersion term, so can put a state that dispersion binds, as it does a large adsorbed molecule, far too high. Short launches in RPBE start each run, seed its spins, and print the charges of r²SCAN+rVV10's orbitals, which they then hold still. Their energies and forces, of which VASP can warn, aren't used.", "search": "Paths were searched with the potential PET-MAD (PET-MAD-S 1.6, learned from r²SCAN without spin), with D3(BJ) added. From 1 choice of reacting atoms it relaxed 110 poses with the bonds half made, tried to climb from 19 of them to saddles, and drove the bonds from 10 other starts, and found 8 paths, repeats included. 2 of the lowest paths were then tried in DFT. The record gives one that runs downhill from the gas if there is one, and otherwise the lowest, preferring those without side reactions. Each saddle has a negative curvature in DFT, and was followed down on both sides. A lower path, or another reaction altogether, may exist. Any barrier between the gas and the path's start wasn't searched for in DFT.", "clusters": "A value “on a cluster” is the slab's in HSE06-D3(BJ), plus the named method's less HSE06-D3(BJ)'s on H13ClGeSi4, which is cut from each structure around the reacting atoms, with H on its 9 cut bonds. A gas is its own cluster. Those runs are PySCF's, all-electron and scalar-relativistic (X2C), with density fitting and no counterpoise correction. The functionals are in x2c-TZVPPall with added diffuse functions, and the VV10 and rVV10 terms are evaluated on densities that were converged without them. CCSD(T) is on restricted Hartree–Fock orbitals in x2c-TZVPPall, with a frozen core, and without the empty natural orbitals that MP2 and HSE06 hardly fill. MP2 adds those orbitals and the step to x2c-QZVPPall with diffuse functions, without extrapolating. Whatever the cluster leaves out, such as most of a molecule's binding by dispersion, stays the hybrid's. As a test of the cut, the change from r²SCAN+rVV10 to HSE06-D3(BJ) in the barrier differs by 0.08 eV between cluster and slab, or 3% of that value. In six other cases, ωB97M-V's values on a cluster lay a mean 0.07 eV (6%) from its values on the whole slab in our DFT code, mostly binding more, and 0.19 eV (25%) for one adsorption.", "zero_point_terms": "They are harmonic, from the vibrations of 10 atoms at and around the reacting bonds, with all the others held. Each is for r²SCAN+rVV10's own states, and needn't suit a method whose value is between others. DFT's are from central differences of 0.03 Å, which soften the turning of an X–H, so that a free H₂'s or HF's reads up to about 200i cm⁻¹. "}, "known_errors": ["This sort of step hasn't been checked against measurements. Where 17 of our saddles' energies from the gas were set against experiments, mostly for small molecules on silicon and metals, r²SCAN+rVV10 was off by 0.38 eV on average (70% of their mean size), and too low in 16. On the same structures the error was 0.30 eV (55%) in rev-vdW-DF2, 0.28 eV (51%) in RPBE. These checks, and any counts of repeated searches, are from calculations in our DFT code, another code. On our DFT code's structures for 81 cases, VASP's barriers and energies differed from that code's by a mean 0.016 eV in r²SCAN+rVV10 (1.4% of their mean size), by 0.009 eV or less in HSE06-D3(BJ) and RPBE (under 1%), and by 0.031 eV in rev-vdW-DF2 (3%). In the 38 quickest of 64 cases that were repeated whole, r²SCAN+rVV10's values differed by a median 0.013 eV (1%). But three of those searches ended with another path or site, and had values up to fourfold, or 1.5 eV, apart.", "In 94 random steps of this kind, a second search with two to four times the tries found a path more than 0.1 eV lower, or one with no barrier, in 6, where barriers averaged 1.0 eV. Six slower ones hadn't ended, and neither search can find a mechanism that wasn't among its routes.", "In our DFT code, a finer k-mesh moved barriers and reaction energies by under 0.01 eV on average (under 1%), and by 0.17 eV at most.", "Energies are electronic ones, extrapolated to no smearing, with no zero-point, thermal or entropy terms and no spin–orbit coupling. They hold for this slab and coverage, and the slab's size wasn't varied for this case."], "reacting_bonds": {"site_and_mechanism": "the two bonds swap partners", "bonds_to_form": ["Ge91–Si5", "H92–Cl89"], "bonds_to_break": ["Ge91–H92", "Si5–Cl89"]}, "outcome": "One saddle was found on the path.", "values": [{"quantity": "barrier", "definition": "The energy of the saddle less that of the adsorbed complex. The path itself starts 0.04 eV above the latter, and no barrier between those two was calculated.", "eV": {"r²SCAN+rVV10": 3.22, "CCSD(T) on a cluster": 3.44, "HSE06-D3(BJ)": 3.16, "rev-vdW-DF2": 3.0, "RPBE": 3.92, "ωB97M-V on a cluster": 3.42}, "agreement": "The slab's 3 methods with dispersion span 0.22 eV, or 7% of r²SCAN+rVV10's value.", "zero_point_term_to_add_eV": {"r²SCAN+rVV10": -0.04}}, {"quantity": "saddle's energy from the gas", "definition": "The energy of the saddle less that of the reactants apart. It's negative where the saddle lies below the gas's level.", "eV": {"r²SCAN+rVV10": 3.08, "CCSD(T) on a cluster": 3.28, "HSE06-D3(BJ)": 2.98, "rev-vdW-DF2": 2.85, "RPBE": 3.99, "ωB97M-V on a cluster": 3.25}, "agreement": "The slab's 3 methods with dispersion agree on the sign, and span 0.23 eV, or 7% of r²SCAN+rVV10's value. RPBE, without dispersion, has the same sign as r²SCAN+rVV10.", "zero_point_term_to_add_eV": {"r²SCAN+rVV10": -0.03}}, {"quantity": "reverse barrier", "definition": "The energy of the saddle less that of the path's end.", "eV": {"r²SCAN+rVV10": 2.74, "CCSD(T) on a cluster": 3.01, "HSE06-D3(BJ)": 2.79, "rev-vdW-DF2": 2.54, "RPBE": 3.28, "ωB97M-V on a cluster": 2.93}, "agreement": "The slab's 3 methods with dispersion span 0.25 eV, or 9% of r²SCAN+rVV10's value.", "zero_point_term_to_add_eV": {"r²SCAN+rVV10": -0.04}}, {"quantity": "largest rise", "definition": "Each method's own largest rise from one state to a later one, between the reactants and the products, among the states that it calculated. In r²SCAN+rVV10 it's from the adsorbed complex to the saddle.", "eV": {"r²SCAN+rVV10": 3.22, "CCSD(T) on a cluster": 3.44, "HSE06-D3(BJ)": 3.16, "rev-vdW-DF2": 3.0, "RPBE": 3.99, "ωB97M-V on a cluster": 3.42}, "agreement": "The slab's 3 methods with dispersion span 0.22 eV, or 7% of r²SCAN+rVV10's value.", "zero_point_term_to_add_eV": {"r²SCAN+rVV10": -0.04}}, {"quantity": "adsorption energy", "definition": "The energy of the adsorbed complex less that of the reactants apart. It's negative where the gas binds, before it reacts. Only places near the reacting sites were searched.", "eV": {"r²SCAN+rVV10": -0.14, "CCSD(T) on a cluster": -0.16, "HSE06-D3(BJ)": -0.18, "rev-vdW-DF2": -0.14, "RPBE": 0.07, "ωB97M-V on a cluster": -0.17}, "agreement": "The slab's 3 methods with dispersion agree on the sign, and span 0.04 eV, or 29% of r²SCAN+rVV10's value. RPBE, without dispersion, has the opposite sign to r²SCAN+rVV10.", "zero_point_term_to_add_eV": {"r²SCAN+rVV10": 0.01}}, {"quantity": "reaction energy", "definition": "The energy of the products apart less that of the reactants apart. It's negative where the step releases energy. The surface after was relaxed from this path's end, and may not be in its lowest form.", "eV": {"r²SCAN+rVV10": 0.52, "CCSD(T) on a cluster": 0.45, "HSE06-D3(BJ)": 0.38, "rev-vdW-DF2": 0.49, "RPBE": 0.68, "ωB97M-V on a cluster": 0.5}, "agreement": "The slab's 3 methods with dispersion agree on the sign, and span 0.14 eV, or 27% of r²SCAN+rVV10's value. RPBE, without dispersion, has the same sign as r²SCAN+rVV10.", "zero_point_term_to_add_eV": {"r²SCAN+rVV10": -0.01}}, {"quantity": "reaction energy before anything leaves", "definition": "The energy of the path's end less that of the reactants apart.", "eV": {"r²SCAN+rVV10": 0.34, "CCSD(T) on a cluster": 0.28, "HSE06-D3(BJ)": 0.19, "rev-vdW-DF2": 0.31, "RPBE": 0.71, "ωB97M-V on a cluster": 0.32}, "agreement": "The slab's 3 methods with dispersion agree on the sign, and span 0.15 eV, or 44% of r²SCAN+rVV10's value. RPBE, without dispersion, has the same sign as r²SCAN+rVV10.", "zero_point_term_to_add_eV": {"r²SCAN+rVV10": 0.01}}, {"quantity": "desorption energy of what leaves", "definition": "The energy of the products apart less that of the path's end. It includes the surface's relaxation afterwards, and no barrier to it was searched for.", "eV": {"r²SCAN+rVV10": 0.18, "CCSD(T) on a cluster": 0.17, "HSE06-D3(BJ)": 0.18, "rev-vdW-DF2": 0.17, "RPBE": -0.04, "ωB97M-V on a cluster": 0.17}, "agreement": "The slab's 3 methods with dispersion agree on the sign, and span 0.01 eV, or 6% of r²SCAN+rVV10's value. RPBE, without dispersion, has the opposite sign to r²SCAN+rVV10.", "zero_point_term_to_add_eV": {"r²SCAN+rVV10": -0.02}}], "rate_constants": {"about": "log₁₀ of rates in s⁻¹ over one saddle at one site, by harmonic transition-state theory. Each takes its method's energies, and r²SCAN+rVV10's quantum vibrations of the atoms that the zero-point terms cover, with those under 50 cm⁻¹ raised to that. The spread is that of the methods with dispersion. It isn't the whole error, since tunnelling, other paths, anharmonic motion and the other atoms' entropy are left out. None is given where a barrier is too low for the theory, or from a molecule that the method binds by under 3kT. They haven't been checked against measurements, and aren't rates of growth or etching.", "tables": [{"of": "From the gas over the saddle. It's for a free site and an ideal gas at 1 Torr, and holds while adsorbed molecules mostly desorb again. None is given where they would mostly fill the site.", "rates": [{"celsius": 400, "log10_per_second": {"r²SCAN+rVV10": -20.3, "CCSD(T) on a cluster": -21.9, "HSE06-D3(BJ)": -19.6, "rev-vdW-DF2": -18.6, "RPBE": -27.2, "ωB97M-V on a cluster": -21.6}, "spread_in_decades": 3.3}, {"celsius": 600, "log10_per_second": {"r²SCAN+rVV10": -14.9, "CCSD(T) on a cluster": -16.1, "HSE06-D3(BJ)": -14.3, "rev-vdW-DF2": -13.6, "RPBE": -20.2, "ωB97M-V on a cluster": -15.9}, "spread_in_decades": 2.5}, {"celsius": 800, "log10_per_second": {"r²SCAN+rVV10": -11.4, "CCSD(T) on a cluster": -12.4, "HSE06-D3(BJ)": -11.0, "rev-vdW-DF2": -10.4, "RPBE": -15.7, "ωB97M-V on a cluster": -12.2}, "spread_in_decades": 2.0}, {"celsius": 1000, "log10_per_second": {"r²SCAN+rVV10": -9.0, "CCSD(T) on a cluster": -9.9, "HSE06-D3(BJ)": -8.7, "rev-vdW-DF2": -8.1, "RPBE": -12.7, "ωB97M-V on a cluster": -9.7}, "spread_in_decades": 1.8}]}]}, "notes": ["HSE06-D3(BJ)'s exact exchange is on VASP's coarser grid (PRECFOCK = Fast). "], "states": {"about": "All of these are r²SCAN+rVV10's, unless a key names another method. An atom's number is its place in the cell, and a bonded neighbour is any atom within about 1.3 times the sum of the covalent radii, which at a saddle can be a mere contact. Energies count from the surface before the step, with any arriving gas far away. An imaginary wavenumber is from DFT's curvature along a direction that the optimiser's model gave, so its size is roughly a lower limit. Stiff vibrations are the harmonic ones above 1300 cm⁻¹, of the atoms around the reacting bonds alone. A slab's gap and edges are those of the whole thin slab at its k-points, surface states and underside included, so they aren't the material's own. Those points omit Γ, so they can overstate even the slab's gap, and serve only to compare states. Where a molecule has no bound empty level, its LUMO is a state of its box. The dipole is the whole cell's, and is positive where its positive end is on top. Bader's charges are left out where their basins were doubtful, and on a slab with covalent bonds between like atoms, where their signs can mislead. Hirshfeld's are on another scale, and are usually several times smaller. ", "in_order": [{"state": "the surface before the step", "is": "a minimum", "lengths_Å": {"Si5–Cl89": 2.06}, "bonded_neighbours_Å": {"Si5": "Cl89 2.06, Si18 2.35, Si14 2.35, Si17 2.35", "Cl89": "Si5 2.06"}, "hirshfeld_charges_e": {"Si5": 0.1, "Cl89": -0.08}, "gap_eV": {"r²SCAN+rVV10": 1.19, "HSE06-D3(BJ)": 1.62}, "band_edges_from_the_vacuum_eV": {"r²SCAN+rVV10": {"highest_filled": -6.01, "lowest_empty": -4.82}, "HSE06-D3(BJ)": {"highest_filled": -6.28, "lowest_empty": -4.66}}, "dipole_e_Å": -0.69}, {"state": "the arriving gas", "is": "a molecule of GeH₄", "lengths_Å": {"Ge91–H92": 1.52}, "stiff_vibrations_per_cm": [2158, 2172, 2174, 2178], "bonded_neighbours_Å": {"Ge91": "H92 1.52, H93 1.52, H94 1.52, H95 1.52", "H92": "Ge91 1.52"}, "hirshfeld_charges_e": {"Ge91": 0.25, "H92": -0.06}, "homo_lumo_gap_eV": {"r²SCAN+rVV10": 8.41, "HSE06-D3(BJ)": 8.65}}, {"state": "the adsorbed complex", "is": "a minimum off the path, the lowest that was found with the gas whole, which may lie at another site", "energy_eV": -0.14, "lengths_Å": {"Ge91–H92": 1.52, "Ge91–Cl89": 3.73, "Ge91–Cl87": 3.95}, "stiff_vibrations_per_cm": [2152, 2168, 2169, 2173], "bonded_neighbours_Å": {"Cl87": "Si8 2.06", "Cl89": "Si5 2.06", "Ge91": "H94 1.52, H92 1.52, H93 1.52, H95 1.52", "H92": "Ge91 1.52"}, "hirshfeld_charges_e": {"Cl87": -0.06, "Cl89": -0.06, "Ge91": 0.22, "H92": -0.07}, "gap_eV": {"r²SCAN+rVV10": 1.19, "HSE06-D3(BJ)": 1.61}, "dipole_e_Å": -0.7}, {"state": "the path's start", "is": "a minimum", "energy_eV": -0.1, "lengths_Å": {"Ge91–Si5": 6.22, "H92–Cl89": 3.08, "Ge91–H92": 1.52, "Si5–Cl89": 2.06}}, {"state": "the saddle", "is": "a saddle", "energy_eV": 3.08, "lengths_Å": {"Ge91–Si5": 2.9, "H92–Cl89": 1.8, "Ge91–H92": 1.76, "Si5–Cl89": 3.14}, "angles_deg": {"H92–Ge91–Si5": 32, "Cl89–Si5–Ge91": 60, "Ge91–H92–Cl89": 117, "Si5–Cl89–H92": 25}, "imaginary_wavenumber_per_cm": 640, "stiff_vibrations_per_cm": [1542, 2188, 2228, 2285], "bonded_neighbours_Å": {"Si5": "H92 1.69, Si17 2.33, Si18 2.36, Si14 2.36, Ge91 2.90", "Cl89": "none", "Ge91": "H93 1.50, H94 1.51, H95 1.51, H92 1.76, Si5 2.90", "H92": "Si5 1.69, Ge91 1.76"}, "hirshfeld_charges_e": {"Si5": 0.07, "Cl89": -0.16, "Ge91": 0.28, "H92": -0.04}, "gap_eV": {"r²SCAN+rVV10": 1.2, "HSE06-D3(BJ)": 1.63}, "dipole_e_Å": -0.43}, {"state": "the path's end", "is": "a minimum", "energy_eV": 0.34, "lengths_Å": {"Ge91–Si5": 2.42, "H92–Cl89": 1.28, "Ge91–H92": 4.73, "Si5–Cl89": 6.48}, "stiff_vibrations_per_cm": [2176, 2201, 2205, 2911], "bonded_neighbours_Å": {"Si5": "Si18 2.36, Si14 2.36, Si17 2.36, Ge91 2.42", "Cl89": "H92 1.28", "Ge91": "H94 1.52, H95 1.52, H93 1.52, Si5 2.42", "H92": "Cl89 1.28"}, "hirshfeld_charges_e": {"Si5": 0.01, "Cl89": -0.12, "Ge91": 0.15, "H92": 0.06}, "gap_eV": {"r²SCAN+rVV10": 1.2, "HSE06-D3(BJ)": 1.62}, "dipole_e_Å": -0.77}, {"state": "the surface after the step", "is": "a minimum", "lengths_Å": {"Ge91–Si5": 2.42}, "stiff_vibrations_per_cm": [2175, 2200, 2201], "bonded_neighbours_Å": {"Si5": "Si18 2.36, Si14 2.36, Si17 2.36, Ge91 2.42", "Ge91": "H94 1.52, H95 1.52, H93 1.52, Si5 2.42"}, "hirshfeld_charges_e": {"Si5": 0.01, "Ge91": 0.15}, "gap_eV": {"r²SCAN+rVV10": 1.2, "HSE06-D3(BJ)": 1.62}, "band_edges_from_the_vacuum_eV": {"r²SCAN+rVV10": {"highest_filled": -5.83, "lowest_empty": -4.63}, "HSE06-D3(BJ)": {"highest_filled": -6.13, "lowest_empty": -4.5}}, "dipole_e_Å": -0.56}, {"state": "the leaving gas", "is": "a molecule of HCl", "lengths_Å": {"H92–Cl89": 1.28}, "stiff_vibrations_per_cm": [2974], "bonded_neighbours_Å": {"Cl89": "H92 1.28", "H92": "Cl89 1.28"}, "hirshfeld_charges_e": {"Cl89": -0.11, "H92": 0.11}, "homo_lumo_gap_eV": {"r²SCAN+rVV10": 7.8, "HSE06-D3(BJ)": 8.31}}]}, "structures": {"about": "Positions in Å of the reacting groups and the atoms that hold them, with the vacuum along +z. The slab is periodic in its plane, so two bonded atoms may be printed a cell apart. The minima and saddles are r²SCAN+rVV10's.", "the path's start": "Si5 1.92 5.55 17.66; Si14 1.92 3.33 16.89; Si17 0.00 6.66 16.89; Si18 3.85 6.66 16.89; Cl89 1.93 5.55 19.72; Ge91 -0.07 6.69 23.44; H92 0.07 6.64 21.93; H93 -1.36 7.42 23.80; H94 -0.12 5.27 24.00; H95 1.11 7.43 24.04", "the saddle": "Si5 1.85 5.59 17.66; Si14 1.92 3.33 16.97; Si17 -0.07 6.70 16.90; Si18 3.84 6.66 16.97; Cl89 3.92 4.39 19.68; Ge91 1.39 5.85 20.51; H92 2.42 5.26 19.22; H93 0.10 6.60 20.32; H94 1.22 4.47 21.09; H95 2.51 6.69 21.09", "the path's end": "Si5 1.93 5.54 17.80; Si14 1.92 3.36 16.92; Si17 0.03 6.64 16.93; Si18 3.82 6.64 16.92; Cl89 5.61 3.42 22.70; Ge91 1.95 5.54 20.22; H92 5.90 3.24 21.47; H93 0.69 6.23 20.71; H94 1.97 4.10 20.71; H95 3.18 6.27 20.70"}, "run_times": ["relaxations with the learned potential PET-MAD and D3(BJ) (90 atoms): 24 s on 8 vCPUs (AMD EPYC).", "search for the step's paths with the learned potential PET-MAD and D3(BJ) (95 atoms): 3,221 s on 16 vCPUs (AMD EPYC).", "single points of a molecule or a capped cluster in HSE06-D3(BJ), ωB97M-V, r²SCAN+rVV10, in a triple-zeta basis, in PySCF, 7 runs (2 to 19 atoms): 9 to 144 s each on 8 vCPUs (AMD EPYC, Intel Xeon).", "CCSD(T) of a molecule or a capped cluster in a triple-zeta basis, with MP2 in a quadruple-zeta one, in PySCF, 4 runs (2 to 17 atoms): 7 to 210 s each on 8 vCPUs (AMD EPYC, Intel Xeon).", "CCSD(T) of a molecule or a capped cluster in a triple-zeta basis, with MP2 in a quadruple-zeta one, in PySCF, 3 runs (19 atoms): 557 to 638 s each on 16 vCPUs (AMD EPYC)."]}